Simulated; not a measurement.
{"formula": "HfTiCu", "space_group": "P4/mmm", "property": "electric field gradients and quadrupole couplings", "method": {"name": "r²SCAN", "program": "dft", "known_error": "In our tests on 74 crystals, 83 quadrupole couplings of various elements lay typically 10% from the measured ones, and within 25% four times in five, though small ones can be far off."}, "notes": ["The gradients are for atoms at rest. Vzz is the tensor's principal value of largest size. A coupling is the size of eQVzz/h, for the isotope's tabulated quadrupole moment Q (Stone, IAEA, INDC(NDS)-0833, 2021). A site's number counts its element's sites in the structure's order.", "Spin–orbit coupling is left out, which can move the gradients at and beside Hf. In our tests it moved some heavy elements' by next to nothing, and Bi's in Bi₂Se₃ by over half."], "caution": "Some of these results are doubtful; see the notes after them.", "structure": {"cell": {"a": 3.065, "c": 10.769}, "sites": [["Hf", "2g", 0, 0, 0.3327], ["Ti", "2h", 0.5, 0.5, 0.1493], ["Cu", "1a", 0, 0, 0], ["Cu", "1d", 0.5, 0.5, 0.5]], "relaxed_in": "r²SCAN", "starting_structure": "a calculated one from the Open Quantum Materials Database"}, "values": {"sites": {"Hf": {"Vzz_1e21_V_per_m2": -3.09, "asymmetry": 0.0, "isotope": "177Hf", "quadrupole_coupling_size_MHz": 252, "highest_NQR_line_MHz": 53.9}, "Ti": {"Vzz_1e21_V_per_m2": 0.12, "asymmetry": 0.0, "isotope": "49Ti", "quadrupole_coupling_size_MHz": 0.698, "highest_NQR_line_MHz": 0.15}, "Cu1": {"Vzz_1e21_V_per_m2": -4.89, "asymmetry": 0.0, "Vzz_axis": "along c", "isotope": "63Cu", "quadrupole_coupling_size_MHz": 26.0, "highest_NQR_line_MHz": 13.0}, "Cu2": {"Vzz_1e21_V_per_m2": -3.14, "asymmetry": 0.0, "Vzz_axis": "along c", "isotope": "63Cu", "quadrupole_coupling_size_MHz": 16.7, "highest_NQR_line_MHz": 8.36}}}, "ground_state": {"method": "r²SCAN", "program": "dft", "energy_above_hull_meV_per_atom": 24, "magnetic_order": "none"}, "notes_on_the_results": {"notes": ["By Löwdin's projections, Cu1's d orbitals hold 9.66 electrons, and dxy + dx²−y² − (dxz + dyz)/2 − dz² is −0.02, with z along the axis of Vzz; Cu2's d orbitals hold 9.66 electrons, and dxy + dx²−y² − (dxz + dyz)/2 − dz² is −0.01, with z along the axis of Vzz. These counts move charge from anions to cations, so they compare only between sites with like neighbours, and to about 0.03 electron. A positive imbalance makes Vzz more positive, but uneven p orbitals, which aren't counted, often outweigh it.", "At Hf and Ti, a coarser mesh of k-points may change the gradient by up to a quarter, or by 0.04 × 10²¹ V/m² where it is small.", "The remaining notes are on the crystal's structure and ground state.", "Another structure of this formula, one from OQMD in space group P4/nmm, lies 13 meV per atom below the crystal."]}, "run_times": {"this_property": ["r²SCAN single point with electric field gradients (6 atoms, 3,920 k-points): 32 s on 16 vCPUs (Intel Xeon).", "r²SCAN single point with electric field gradients (6 atoms, 1,800 k-points): 76 s on 4 vCPUs (Intel Xeon).", "r²SCAN single point (6 atoms, 864 k-points): 31 s on 4 vCPUs (Intel Xeon).", "Together these used 16 vCPU-minutes."]}}